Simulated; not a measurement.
{"formula": "Cs6Au3BrCl2", "space_group": "C2/m", "property": "Bader charges", "method": {"name": "r²SCAN+rVV10, with Bader's analysis of the density", "program": "our DFT code", "known_error": "In our tests on over 100 crystals, our DFT code's and VASP's mean charges of an element differed by 0.01 e in the median, and by about 0.3 e at most, in perchlorates, where our DFT code's match a calculation with all the electrons."}, "notes": ["A Bader charge is not an oxidation state: in a salt it's usually smaller, and in an alloy it also counts how the atoms share the space.", "Our own script averages the atoms' charges, and gives any maximum of the density on a bond between two like atoms of a non-metal or metalloid to those atoms.", "The values leave out spin–orbit coupling.", "The remaining notes are on the crystal's structure and ground state.", "In our tests on compounds of Rh, Ir, Pd, Pt or Au with oxygen or a halogen, the gap in r²SCAN+rVV10 was typically 30 to 50% narrower than HSE06's, which may itself be too wide."], "values": {"mean_charges_e": {"Cs": 0.81, "Au": -0.78, "Br": -0.82, "Cl": -0.85}, "mean_basin_volumes_Å3": {"Cs": 40.1, "Au": 50.7, "Br": 47.0, "Cl": 40.2}}, "structure": {"cell": {"a": 21.922, "b": 4.981, "c": 10.079, "beta": 104.25}, "sites": [["Cs", "4i", 0.1681, 0, 0.592], ["Cs", "4i", 0.169, 0, 0.0761], ["Cs", "4i", 0.4957, 0, 0.2462], ["Au", "2a", 0, 0, 0], ["Au", "4i", 0.3357, 0, 0.669], ["Br", "2c", 0, 0, 0.5], ["Cl", "4i", 0.332, 0, 0.1657]], "relaxed_in": "r²SCAN+rVV10", "starting_structure": "a calculated one from the Alexandria database"}, "ground_state": {"method": "r²SCAN+rVV10", "program": "our DFT code", "energy_above_hull_meV_per_atom": 78, "magnetic_order": "none"}, "notes_on_the_results": {"notes": ["The basins leave out 2% of the cell, where the density is under 0.001 electrons per bohr³."]}, "run_times": {"this_property": ["Our DFT code, r²SCAN+rVV10 single point with Bader charges (12 atoms, 80 k-points): 20 s on 16 vCPUs (Intel Xeon)."]}}